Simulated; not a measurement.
{"formula": "Mg8In2Bi", "space_group": "C2/m", "property": "optical response and colour of a metal", "method": {"name": "r²SCAN", "program": "dft", "known_error": "In our tests on 21 metals, its reflectance near 633 nm missed the measured one by 4 percentage points in the median, but by 19 to 28 in copper, TiN and AuAl₂, and in an earlier test by 38 in VN."}, "notes": ["The spectrum is that of independent particles, without local fields or spin–orbit coupling. The free electrons' damping isn't calculated, but taken as 0.1 eV. The transitions between bands are smeared by 0.1 eV, and their lifetimes, which would smooth peaks and dips, are left out.", "A reflectance is a flat surface's at normal incidence, and the colour is that of its mirror reflection in daylight. They and ε are means over polarisations. The film is free-standing and has that mean ε, and the sunlight is AM1.5G. The sphere is far smaller than the wavelength, and a value for a range is a mean over photon energy.", "The lowest plasmon is taken as the first energy at which ε₁ rises through zero with an ε₂ under 2, or under 5 if that zero is sharp. The strongest peak of energy loss can lie far higher. Over 8 eV ε₁ often grazes zero, so the plasmon can be many eV wide, and another zero could have counted. Its energy hasn't been tested against measurement."], "values": {"unscreened_plasma_energy_of_free_electrons_eV": 6.14, "least_unscreened_plasma_energy_over_polarisations_eV": 5.92, "polarisation_of_plasmon_and_onset": "none, as they are those of the mean ε", "lowest_plasmon_eV": 11.51, "interband_onset_eV": null, "reflectance_percent": {"450 nm": 81, "550 nm": 81, "633 nm": 80, "650 nm": 80}, "permittivity_at_633_nm": {"ε1": -27, "ε2": 22}, "interband_ε2": {"0.5 eV": 137, "0.75 eV": 81, "1 eV": 63, "1.25 eV": 42, "1.5 eV": 33, "2 eV": 21, "3 eV": 7.2, "5 eV": 1.6}, "plasmonic_quality_−ε1/ε2_at_633_nm": 1.2, "colour_CIELAB": {"L*": 92, "a*": 0, "b*": 0, "C*": 0}, "sunlight_absorbed_by_an_opaque_piece_percent": 18, "daylight_through_a_10_nm_film_percent": 17, "width_of_hyperbolic_range_eV": 0.0, "absorption_of_a_small_sphere_in_water_um2_per_um3": {"400 to 700 nm": 7.9, "700 to 1350 nm": 2.1}, "mean_interband_ε2_from_800_to_2500_nm": 65}, "structure": {"cell": {"a": 16.336, "b": 4.505, "c": 7.201, "beta": 105.75}, "sites": [["Mg", "4i", 0.0947, 0, 0.4626], ["Mg", "4i", 0.183, 0, 0.9148], ["Mg", "4i", 0.3563, 0, 0.8003], ["Mg", "4i", 0.4542, 0, 0.2787], ["In", "4i", 0.2763, 0, 0.3498], ["Bi", "2a", 0, 0, 0]], "relaxed_in": "r²SCAN", "starting_structure": "a calculated one from the Alexandria database"}, "ground_state": {"method": "r²SCAN", "program": "dft", "energy_above_hull_meV_per_atom": 69, "magnetic_order": "none"}, "notes_on_the_results": {"notes": ["The free electrons' plasma energy is 6.14 eV (6.3 along b, 6.2 at 19° from c and 5.9 at 35° from a). With the transitions between bands, the lowest plasmon lies at 11.51 eV, where the mean ε₁ rises through zero and ε₂, with the free electrons' part, is 0.13.", "The mean ε₂ of the transitions between bands is already over 1 at 0.3 eV, the lowest energy that is looked at, so no onset is given. A clear window, in which it stays under 1 just above the plasmon, is looked for only where the plasmon lies under 5 eV.", "At 633 nm, depending on the polarisation, the reflectance runs from 76 to 84%, a contrast of 7 points by the unrounded values.", "The absorption of a small sphere of it in water has no strong, clear peak between 0.5 and 5 eV, but rises to 151 μm² per μm³ by 5 eV. The sphere's plasmon needs ε₁ near −3.5 and a small ε₂."]}, "run_times": {"this_property": ["r²SCAN single point with independent-particle optics (11 atoms, 240 k-points, 120-point k-mesh for the optics, 136 bands, k·p interpolation between the k-points): 47 s on 16 vCPUs (AMD EPYC)."]}}